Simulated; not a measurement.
{"formula": "FeSbO2F2", "space_group": "C2/c", "property": "infrared spectrum", "method": {"name": "r²SCAN+U (U = 2.5 eV on Fe), from the harmonic vibrations at Γ and the Born charges, with those charges from Berry phases, and with the electronic permittivity in PBEsol+U (U = 3.5 eV on Fe)", "program": "dft", "known_error": "In our tests of r²SCAN on 200 measured infrared and Raman lines of 41 crystals, half of the frequencies were within 1.6% and nine in ten within 7%, soft ones worst, but no intensity was compared with a measurement; none of those tests was on a magnet."}, "notes": ["By symmetry, the optical modes are 7Ag + 8Bg, seen in Raman spectra alone; and 9Au + 9Bu, seen in infrared spectra alone.", "The lines are at their harmonic, transverse frequencies. Stability away from Γ wasn't calculated. Intensities are areas, averaged over directions and for a mole of the formula as it's written. A relative one has the largest as 100, and is null where symmetry forbids the line. Brackets give the direction of the field that is absorbed. Only the main shares of the kinetic energy are given. A line with no motion named may still stretch bonds.", "The values leave out spin–orbit coupling.", "The remaining notes are on the crystal's structure and ground state.", "In our tests on oxides, the gap in r²SCAN with a U missed measured ones by 0.5 eV on average, and was about as often too wide as too narrow.", "r²SCAN+U can choose the wrong magnetic order, or give one to a crystal that really has none."], "caution": "Some of these results are doubtful; see the notes after them.", "structure": {"cell": {"a": 11.917, "b": 4.989, "c": 5.512, "beta": 103.85}, "sites": [["Fe", "4c", 0.25, 0.25, 0], ["Sb", "4e", 0, 0.1836, 0.25], ["O", "8f", 0.0979, 0.0886, 0.9705], ["F", "8f", 0.1975, 0.4507, 0.6809]], "relaxed_in": "r²SCAN+U (U = 2.5 eV on Fe)", "starting_structure": "a measured one from the Crystallography Open Database"}, "values": {"infrared_active_lines": 18, "strongest_line_cm-1": 307, "its_intensity_km_per_mol": 1220, "total_intensity_km_per_mol": 4912, "highest_polar_longitudinal_frequency_cm-1": 689, "lines": [{"frequency_cm-1": 92, "symmetry": "Bu (⊥ b)", "relative_intensity": 9, "raman_active": false, "kinetic_energy": "Sb 42%, F 30%, Fe 25%"}, {"frequency_cm-1": 104, "symmetry": "Bg", "relative_intensity": null, "raman_active": true, "kinetic_energy": "Sb 95%"}, {"frequency_cm-1": 119, "symmetry": "Ag", "relative_intensity": null, "raman_active": true, "kinetic_energy": "F 95%"}, {"frequency_cm-1": 130, "symmetry": "Au (∥ b)", "relative_intensity": 0, "raman_active": false, "kinetic_energy": "Fe 35%, Sb 32%, F 31%"}, {"frequency_cm-1": 159, "symmetry": "Bu (⊥ b)", "relative_intensity": 23, "raman_active": false, "kinetic_energy": "F 36%, O 22%, Sb 21%"}, {"frequency_cm-1": 186, "symmetry": "Au (∥ b)", "relative_intensity": 9, "raman_active": false, "kinetic_energy": "F 61%, Fe 37%"}, {"frequency_cm-1": 189, "symmetry": "Bu (⊥ b)", "relative_intensity": 20, "raman_active": false, "kinetic_energy": "F 50%, Fe 31%"}, {"frequency_cm-1": 199, "symmetry": "Ag", "relative_intensity": null, "raman_active": true, "kinetic_energy": "Sb 72%"}, {"frequency_cm-1": 202, "symmetry": "Bg", "relative_intensity": null, "raman_active": true, "kinetic_energy": "Sb 67%, O 23%"}, {"frequency_cm-1": 210, "symmetry": "Bg", "relative_intensity": null, "raman_active": true, "kinetic_energy": "O 45%, F 43%"}, {"frequency_cm-1": 216, "symmetry": "Au (∥ b)", "relative_intensity": 0, "raman_active": false, "kinetic_energy": "F 67%, Fe 29%"}, {"frequency_cm-1": 217, "symmetry": "Bu (⊥ b)", "relative_intensity": 15, "raman_active": false, "kinetic_energy": "O 65%, F 29%"}, {"frequency_cm-1": 233, "symmetry": "Bg", "relative_intensity": null, "raman_active": true, "kinetic_energy": "F 72%, Sb 20%"}, {"frequency_cm-1": 233, "symmetry": "Ag", "relative_intensity": null, "raman_active": true, "kinetic_energy": "O 39%, F 36%, Sb 24%"}, {"frequency_cm-1": 259, "symmetry": "Au (∥ b)", "relative_intensity": 10, "raman_active": false, "kinetic_energy": "Fe 71%, O 16%"}, {"frequency_cm-1": 294, "symmetry": "Ag", "relative_intensity": null, "raman_active": true, "kinetic_energy": "F 53%, O 47%"}, {"frequency_cm-1": 295, "symmetry": "Bg", "relative_intensity": null, "raman_active": true, "kinetic_energy": "F 70%, O 29%"}, {"frequency_cm-1": 307, "symmetry": "Bu (⊥ b)", "relative_intensity": 100, "raman_active": false, "kinetic_energy": "O 59%, Fe 26%"}, {"frequency_cm-1": 323, "symmetry": "Bu (⊥ b)", "relative_intensity": 6, "raman_active": false, "kinetic_energy": "Fe 67%, O 17%"}, {"frequency_cm-1": 336, "symmetry": "Au (∥ b)", "relative_intensity": 13, "raman_active": false, "kinetic_energy": "O 61%, Fe 21%"}, {"frequency_cm-1": 352, "symmetry": "Bu (⊥ b)", "relative_intensity": 42, "raman_active": false, "kinetic_energy": "Fe 69%, F 27%", "motion": "stretches Fe–F"}, {"frequency_cm-1": 352, "symmetry": "Au (∥ b)", "relative_intensity": 0, "raman_active": false, "kinetic_energy": "Fe 63%, F 23%", "motion": "stretches Fe–F"}, {"frequency_cm-1": 384, "symmetry": "Ag", "relative_intensity": null, "raman_active": true, "kinetic_energy": "F 97%", "motion": "stretches Fe–F"}, {"frequency_cm-1": 430, "symmetry": "Bg", "relative_intensity": null, "raman_active": true, "kinetic_energy": "O 76%, F 21%"}, {"frequency_cm-1": 432, "symmetry": "Bu (⊥ b)", "relative_intensity": 14, "raman_active": false, "kinetic_energy": "F 80%", "motion": "stretches Fe–F"}, {"frequency_cm-1": 441, "symmetry": "Au (∥ b)", "relative_intensity": 22, "raman_active": false, "kinetic_energy": "F 72%, O 18%", "motion": "stretches Fe–F"}, {"frequency_cm-1": 454, "symmetry": "Ag", "relative_intensity": null, "raman_active": true, "kinetic_energy": "O 95%"}, {"frequency_cm-1": 458, "symmetry": "Bg", "relative_intensity": null, "raman_active": true, "kinetic_energy": "F 65%, O 33%", "motion": "stretches Fe–F"}, {"frequency_cm-1": 460, "symmetry": "Au (∥ b)", "relative_intensity": 0, "raman_active": false, "kinetic_energy": "O 80%", "motion": "stretches Fe–O"}, {"frequency_cm-1": 551, "symmetry": "Bu (⊥ b)", "relative_intensity": 84, "raman_active": false, "kinetic_energy": "O 87%", "motion": "stretches Fe–O"}, {"frequency_cm-1": 628, "symmetry": "Au (∥ b)", "relative_intensity": 33, "raman_active": false, "kinetic_energy": "O 92%"}, {"frequency_cm-1": 679, "symmetry": "Bg", "relative_intensity": null, "raman_active": true, "kinetic_energy": "O 81%, F 17%", "motion": "stretches Fe–O"}, {"frequency_cm-1": 707, "symmetry": "Ag", "relative_intensity": null, "raman_active": true, "kinetic_energy": "O 98%", "motion": "stretches Fe–O"}]}, "ground_state": {"method": "r²SCAN+U", "program": "dft", "energy_above_hull_meV_per_atom": 0, "magnetic_order": "antiferromagnetic"}, "notes_on_the_results": {"notes": ["HSE06 gave no electronic permittivity. The response to a field didn't converge with the k-points of our usual mesh, and no finer one was run. So PBEsol stood in for HSE06, with a U of 3.5 eV on Fe. In our tests PBEsol+U's value was 8 to 34% above HSE06's in seven magnets, and 81% in one with a narrow gap, so it doesn't compare well with another crystal's in HSE06.", "The second strongest line, at 551 cm⁻¹, is 84% as strong as the strongest, so a small error could make them change places.", "The Born charges, as means over directions and each element's atoms, are 4.20 for Fe, 3.70 for Sb, −2.49 for O and −1.46 for F."]}, "run_times": {"this_property": ["r²SCAN+U finite-difference Γ-point phonons with their ground state (24 atoms, 48 k-points, spin-polarised): 12 min on 16 vCPUs (AMD EPYC).", "r²SCAN+U single point with Berry-phase polarisation, 19 runs (24 atoms, 108 k-points, spin-polarised): 94 s to 7.8 min each on 16 vCPUs, summing to 76 min.", "HSE06 single point (24 atoms, 18 k-points, spin-polarised): 2.3 min on 16 vCPUs (AMD EPYC).", "HSE06 DFPT permittivity and Born charges with their ground state (24 atoms, 18 k-points, spin-polarised): 20 min on 32 vCPUs (AMD EPYC).", "PBEsol+U single point (24 atoms, 32 k-points, spin-polarised): 50 s on 4 vCPUs (Intel Xeon).", "PBEsol+U single point (24 atoms, 140 k-points, spin-polarised): 19 s on 16 vCPUs (AMD EPYC).", "PBEsol+U single point with band energies, 2 runs (24 atoms, 140 k-points, spin-polarised): 17 s (bands at 14 k-points) and 29 s (bands at 94 k-points) on 16 vCPUs (AMD EPYC).", "PBEsol+U DFPT permittivity and Born charges with their ground state (24 atoms, 80 k-points, 320-point k-mesh for the field's response in a reduced basis, spin-polarised): 5.0 min on 32 vCPUs (AMD EPYC).", "Together these used 38 vCPU-hours."]}}